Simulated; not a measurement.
{"formula": "LiNb3O8", "space_group": "C2/c", "property": "band gap", "method": {"name": "HSE06, without phonons or spin–orbit coupling, but for the values that name the coupling", "program": "dft"}, "notes": ["HSE06's band edges were sought on its k-mesh, at points where the ground state's bands lie at or near their edges, and where its own levels pointed to a narrower gap. So a place that symmetry doesn't fix is usually taken from those bands, and is only rough.", "Coordinates of k are in the reciprocal axes of the conventional cell."], "structure": {"cell": {"a": 9.47, "b": 11.601, "c": 5.021, "beta": 90.96}, "sites": [["Li", "4e", 0, 0.1607, 0.25], ["Nb", "4e", 0, 0.6622, 0.25], ["Nb", "8f", 0.237, 0.0908, 0.7494], ["O", "8f", 0.1154, 0.197, 0.6016], ["O", "8f", 0.1182, 0.3202, 0.074], ["O", "8f", 0.1311, 0.4363, 0.5779], ["O", "8f", 0.1469, 0.0493, 0.0656]], "relaxed_in": "r²SCAN", "starting_structure": "a guess, made by putting other elements into another crystal's structure, and relaxing or resizing it with learned potentials"}, "values": {"band_gap_eV": 4.37, "gap_type": "indirect", "valence_top_at": "Γ", "conduction_bottom_at": "near k = (0.1, 0, −0.25)", "least_direct_gap_eV": 4.45, "least_direct_gap_at": "near k = (0.04, 0.06, −0.13)", "band_gap_with_spin_orbit_eV": 4.37}, "measured": ["Measured on LiNb3O8 (P21/c): band gap 3.71 eV (powder, diffuse reflectance).", "Measured on LiNb3O8 (P21/c): band gap 3.76 eV (powder, diffuse reflectance).", "Measured on LiNb3O8 (P21/c): band gap 3.89 eV (powder, optical absorption edge)."], "ground_state": {"method": "r²SCAN", "program": "dft", "energy_above_hull_meV_per_atom": 0, "band_gap_eV": 3.37, "magnetic_order": "none"}, "notes_on_the_results": {"notes": ["Spin–orbit coupling doesn't change the gap in r²SCAN on this structure, and so is taken not to change HSE06's."], "on_the_method": {"known_error": "In our tests on 35 oxides of early transition metals to which it gave over 4 eV, HSE06's gap was always wider than the measured one, mostly an edge of absorption, by 1.0 eV on average."}}, "run_times": {"this_property": ["HSE06 single point with band energies (24 atoms, 24 k-points, bands at 3 k-points): 25 s on 16 vCPUs (AMD EPYC).", "r²SCAN+SOC single point with band energies (24 atoms, 36 k-points, with a search for the band edges over many further k-points): 23 s on 16 vCPUs (AMD EPYC).", "Together these used 13 vCPU-minutes.", "Of these, the runs added for a study of the band edges with spin–orbit coupling (methods run: r²SCAN+SOC) used 6.1 vCPU-minutes.", "A calculation may also rest on runs that weren't added for it."]}}